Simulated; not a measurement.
{"formula": "Ca3Zn(SeO3)4", "space_group": "I4_1/a", "property": "spin–orbit splittings at the band edges", "method": {"name": "r²SCAN with spin–orbit coupling", "program": "dft", "known_error": "In our tests on 11 semiconductors with no atom heavier than tellurium, r²SCAN's split-off energies were typically 5% under the measured ones (in Carrier and Wei, arXiv:cond-mat/0403409), while its gaps are usually too narrow, and its spin splittings have had only one test against measurement (Sakano et al., arXiv:1205.3005)."}, "notes": ["The bands, and so the gap, were made self-consistent with spin–orbit coupling, with no atom moved.", "The crystal has an inversion, which with time reversal keeps every level twofold, so no band's spins are split.", "The remaining notes are on the crystal's structure and ground state.", "The gap in r²SCAN is typically 20 to 30% too narrow, by our tests."], "values": {"r²SCAN_gap_without_the_coupling_eV": 4.8, "r²SCAN_gap_with_the_coupling_eV": 4.79, "valence_top_at": "Γ", "conduction_bottom_at": "Γ", "valence_spin_splitting_meV": 0, "valence_spin_splitting_coefficient_α_eV_Å": 0, "conduction_spin_splitting_meV": 0, "conduction_spin_splitting_coefficient_α_eV_Å": 0}, "structure": {"origin_choice": 2, "cell": {"a": 7.559, "c": 22.613}, "sites": [["Ca", "4a", 0, 0.25, 0.125], ["Ca", "8e", 0, 0.25, 0.3006], ["Zn", "4b", 0, 0.25, 0.625], ["Se", "16f", 0.1673, 0.0699, 0.4413], ["O", "16f", 0.0833, 0.4454, 0.8753], ["O", "16f", 0.0974, 0.0623, 0.6751], ["O", "16f", 0.129, 0.3959, 0.0306]], "relaxed_in": "r²SCAN", "starting_structure": "a guess, made by putting other elements into another crystal's structure, and relaxing or resizing it with learned potentials"}, "ground_state": {"method": "r²SCAN", "program": "dft", "energy_above_hull_meV_per_atom": 0, "magnetic_order": "none"}, "notes_on_the_results": {"notes": ["Without the coupling, neither edge is a threefold level that lies clear of the other bands, so no split-off energy is given."]}, "run_times": {"this_property": ["r²SCAN+SOC single point with band energies (40 atoms, 3×3×3 k-mesh, with a search for the band edges over many further k-points): 35 s on 16 vCPUs (AMD EPYC)."]}}